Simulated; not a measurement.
{"formula": "Sc4PTe2Se", "space_group": "P2/m", "property": "Bader charges", "method": {"name": "r²SCAN, with Bader's analysis of the density", "program": "our DFT code", "known_error": "In our tests on over 100 crystals, our DFT code's and VASP's mean charges of an element differed by 0.01 e in the median, and by about 0.3 e at most, in perchlorates, where our DFT code's match a calculation with all the electrons."}, "notes": ["A Bader charge is not an oxidation state: in a salt it's usually smaller, and in an alloy it also counts how the atoms share the space.", "Our own script averages the atoms' charges, and gives any maximum of the density on a bond between two like atoms of a non-metal or metalloid to those atoms.", "Electrons between the atoms, as in an electride, count as an atom's unless the density has a maximum there.", "The values leave out spin–orbit coupling."], "values": {"mean_charges_e": {"Sc": 1.59, "P": -2.12, "Te": -1.33, "Se": -1.57}, "mean_basin_volumes_Å3": {"Sc": 11.8, "P": 29.1, "Te": 36.7, "Se": 29.7}}, "structure": {"cell": {"a": 6.855, "b": 3.936, "c": 7.021, "beta": 108.84}, "sites": [["Sc", "2m", 0.2464, 0, 0.7897], ["Sc", "2n", 0.2211, 0.5, 0.206], ["P", "1a", 0, 0, 0], ["Te", "1f", 0, 0.5, 0.5], ["Te", "1g", 0.5, 0, 0.5], ["Se", "1e", 0.5, 0.5, 0]], "relaxed_in": "r²SCAN", "starting_structure": "a calculated one from the Alexandria database"}, "ground_state": {"method": "r²SCAN", "program": "our DFT code", "energy_above_hull_meV_per_atom": 26, "magnetic_order": "none"}, "run_times": {"this_property": ["Our DFT code, r²SCAN single point with Bader charges (8 atoms, 490 k-points): 14 s on 16 vCPUs (AMD EPYC)."]}}